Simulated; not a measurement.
{"formula": "MgMn(SeO4)2", "space_group": "I-4m2", "property": "altermagnetism and spin splitting", "method": {"name": "r²SCAN+U (U = 1.7 eV on Mn)", "program": "dft", "known_error": "Its classing of a given order agreed with a second analysis for all 137 antiferromagnets in our tests, so it is as sure as the calculated order and structure."}, "notes": ["The remaining notes are on the crystal's structure and ground state.", "In our tests on oxides of divalent Mn or Ni, the gap in r²SCAN with a U was mostly too narrow, by up to 1.8 eV.", "r²SCAN+U can choose the wrong magnetic order, or give one to a crystal that really has none."], "values": {"is_altermagnet": false, "largest_spin_moment_within_a_sphere_μB": 4.33}, "structure": {"cell": {"a": 6.832, "c": 6.079}, "sites": [["Mg", "2a", 0, 0, 0], ["Mn", "2c", 0, 0.5, 0.25], ["Se", "2b", 0, 0, 0.5], ["Se", "2d", 0, 0.5, 0.75], ["O", "8i", 0.1836, 0, 0.6754], ["O", "8i", 0.3134, 0, 0.079]], "relaxed_in": "r²SCAN+U (U = 1.7 eV on Mn)", "starting_structure": "a calculated one from the Alexandria database"}, "ground_state": {"method": "r²SCAN+U", "program": "dft", "energy_above_hull_meV_per_atom": 98, "magnetic_order": "antiferromagnetic"}, "notes_on_the_results": {"notes": ["In the calculated order, spins are opposed in half of the Mn–Mn pairs at 5.71 Å and in none at 6.08 Å. The real crystal's pattern can be another.", "It isn't an altermagnet, since a translation takes one spin's atoms to the other's, which makes the two spins' bands the same at every k-point. None of the orders that were searched is one."]}}